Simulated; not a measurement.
{"formula": "K2CaCeTe4", "space_group": "P2/m", "property": "effective masses", "method": {"name": "r²SCAN+rVV10 without spin–orbit coupling or phonons, as the bare bands' conductivity masses, averaged over each edge's carriers at 300 K", "program": "The DFT code and BoltzTraP2 26.3.1"}, "notes": ["A carrier's mass is the harmonic mean over directions.", "The distance to the next band is the least at one k-point, among the states within 0.1 eV of the edge.", "A density-of-states mass gives the effective density of states at 300 K, and can lie under the conductivity mass where a band isn't parabolic.", "Spin–orbit coupling on its heavy atoms can change the masses markedly.", "Values are capped at 50 mₑ. A heavier mass is only rough, and the interpolation's noise can make it far too light.", "Coordinates of k are in the reciprocal axes of the conventional cell.", "The remaining notes are on the crystal's structure and ground state.", "r²SCAN leaves the 4f electron of trivalent Ce at the Fermi level, which can make an insulator a metal. A partly filled 4f shell has several states in r²SCAN, and a calculation can end in one that is up to 0.1 eV per atom above the lowest.", "Without spin–orbit coupling, a narrow gap in r²SCAN+rVV10 of a compound of Sb, Te, Hg or Tl can be too wide as well as too narrow.", "With spin–orbit coupling a gap in r²SCAN+rVV10 is usually too narrow, so it needn't be nearer the real one than the gap without."], "caution": "Some of these results are doubtful; see the notes after them.", "structure": {"cell": {"a": 7.84, "b": 4.589, "c": 8.47, "beta": 108.08}, "sites": [["K", "1a", 0, 0, 0], ["K", "1e", 0.5, 0.5, 0], ["Ca", "1f", 0, 0.5, 0.5], ["Ce", "1g", 0.5, 0, 0.5], ["Te", "2m", 0.2482, 0, 0.7129], ["Te", "2n", 0.2701, 0.5, 0.2875]], "relaxed_in": "r²SCAN+rVV10", "starting_structure": "a calculated one from the Alexandria database"}, "values": {"electron_mass_mₑ": 42, "electron_masses_by_direction_mₑ": {"along b": 14, "at 12° from the normal to the bc plane": "over 50", "at 12° from c": "over 50"}, "electron_density_of_states_mass_mₑ": 35, "effective_density_of_conduction_states_at_300_K_per_cm3": 5.1e+21, "conduction_bottom_at": "zone-boundary point k = (0, 0.5, 0.5)", "distance_to_the_next_conduction_band_eV": 0.0, "hole_mass_mₑ": 1.4, "hole_masses_by_direction_mₑ": {"along b": 0.78, "normal to the bc plane": 1.6, "along c": 4.2}, "hole_density_of_states_mass_mₑ": 1.8, "effective_density_of_valence_states_at_300_K_per_cm3": 6.1e+19, "valence_top_at": "Γ", "distance_to_the_next_valence_band_eV": 0.01}, "ground_state": {"method": "r²SCAN+rVV10", "program": "dft", "energy_above_hull_meV_per_atom": 34, "magnetic_order": "none"}, "notes_on_the_results": {"notes": ["The conduction band comes within 0.02 eV of its bottom at Γ too.", "Electrons, whose edge lies at the zone-boundary point k = (0, 0.5, 0.5): 14.3 mₑ along b, 1300 at 12° from the normal to the bc plane and over 1900 at 12° from c, with a harmonic mean of 42.3. Their band comes within 0.02 eV of that edge at Γ, where the gap counts as direct. Their density-of-states mass, with all bands and valleys, is 34.5 mₑ. At the edge's own wavevector, the next band lies 0.03 eV higher. Among the states within 0.1 eV of the edge, that vertical distance falls to zero.", "HSE06 puts the conduction bottom at zone-boundary point k = (0.5, 0.5, 0), so the electrons' masses may differ from these.", "The conduction band may be cerium's 4f, which r²SCAN misplaces.", "The remaining notes are on the crystal's structure and ground state.", "Its Ce comes out tetravalent, with no moment, which is doubtful in a compound without N, O, F or Cl: in our tests Ce was trivalent in all 30 such compounds that had a gap and a measured structure, though most of their formulas ask for that. So the real crystal, if it exists, may have moments on Ce, and then a narrower gap or none, whatever the method's usual error."], "on_the_method": {"known_error": "We have no test on bands as narrow as its electrons', whose masses depend strongly on the functional, and whose real carriers often hop as small polarons."}}, "run_times": {"this_property": ["r²SCAN+rVV10 single point with band energies, 6 runs (8 atoms, 80 k-points): from 10 s (bands at 257 k-points) to 31 s (bands at 320 k-points) on 16 vCPUs, summing to 2.0 min.", "r²SCAN+rVV10 single point with band energies (8 atoms, 80 k-points, bands at 1 k-point): 17 s on 4 vCPUs (Intel Xeon).", "BoltzTraP2, band interpolation and Boltzmann transport (8 atoms, 11 bands, 653 irreducible k-points): 40 s on 4 vCPUs (AMD EPYC).", "Together these used 35 vCPU-minutes."]}}